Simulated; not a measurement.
{"material": "amorphous Y₁O₁.₂₉N₀.₁₄ on 4H-SiC", "family": "amorphous insulators on GaN and silicon carbide", "design": {"channel": "4H-SiC", "host": "Y", "guest": "Y", "share": 0.1, "nitrogen": 0.1}, "what": "one periodic stack of amorphous Y₁O₁.₂₉N₀.₁₄ and 4H-SiC(0001), with two interfaces", "formula": "Y38C120H24N6O60Si120", "method": "Quenched from the melt with the learned potential PET-MAD, and partly relaxed in r²SCAN with the channel's inner planes held. The barriers use this stack's line-up, HSE06 edges for the channel, and dielectric-dependent PBE0 edges for the vibrating glass. The channel is two mirrored halves, whose backs are capped with hydrogen and face each other across a gap.", "check_against_measurements": {"summary": "Barriers for holes were compared with 18 photoemission values from three groups, mostly of simple oxides on GaN. A change of insulator within one group's values was 0.63 eV off, against 1.03 eV for predicting no change, but among the metal oxides alone it was hardly better than predicting no change. Barriers for electrons failed the same check (1.6 eV off, no better than no change), and oxynitrides, the interface's own dipole and the other properties are unchecked.", "properties": {"barrier for holes": {"bar": "missed, with an error in a change of 0.63 eV, where 0.5 was allowed and predicting no change gives 1.03", "least_change_taken_as_resolved": "0.65 eV"}}, "failed": {"barrier for electrons": "an error in a change of 1.63 eV, against a bar of 0.50 and 1.60 for predicting no change"}}, "known_limit": "Against 12 measured cases on GaN and SiC, ten of this method's conduction edges were within about 0.8 eV, as often high as low. MgO's was about 3 eV too low, and that of an oxide of Al and Ti 1.5 eV too high. So a change in the barrier for electrons between insulators was no better than predicting none.", "caveats": ["By our own rule, a cell is partly crystallised if its cations' strongest Bragg peak is over half a perfect crystal's. Glassy ones have 0.15 to 0.4 of it, and some lie between.", "The hybrid's gaps of these glasses can miss those of real films by about 2 eV either way. Silica's is 9.9 eV against a measured 8.9 (Afanas'ev and Stesmans, 2000), and MgO's barriers on GaN are 2.3 eV for holes and 0.1 for electrons, against a measured 1.2 and 2.8 (Supardan and colleagues, 2019)."], "quench_ps": 13.8, "partly_crystallised": false, "strongest_bragg_peak_of_the_cations": 0.394, "barriers_ev": {"electrons": -0.414, "holes": 1.583}, "r2scan_gap_at_one_k_point_ev": 1.203, "largest_force_left_ev_angstrom": 0.056, "structure_from_learned_potential": {"lattice_angstrom": [[9.228, 5.328, 0.0], [-9.228, 5.328, 0.0], [0.0, 0.0, 47.388]], "sites_fractional": [["Si", 0.0062, 0.5107, 0.578], ["Si", 0.1703, 0.838, 0.5776], ["Si", 0.9973, 0.9952, 0.5786], ["Si", 0.1649, 0.3356, 0.5804], ["Si", 0.3353, 0.6715, 0.5797], ["Si", 0.3431, 0.1693, 0.579], ["Si", 0.4965, 0.5013, 0.5786], ["Si", 0.6682, 0.832, 0.579], ["Si", 0.509, 0.0045, 0.5783], ["Si", 0.6742, 0.3376, 0.5801], ["Si", 0.8311, 0.666, 0.5775], ["Si", 0.8398, 0.1749, 0.578], ["C", 0.1728, 0.6736, 0.5647], ["C", 0.3395, 0.0022, 0.5652], ["C", 0.1689, 0.1664, 0.5669], ["C", 0.3317, 0.5027, 0.5658], ["C", 0.5027, 0.8348, 0.5656], ["C", 0.5057, 0.3378, 0.566], ["C", 0.6652, 0.6661, 0.5648], ["C", 0.8346, 0.0026, 0.5656], ["C", 0.671, 0.1714, 0.5652], ["C", 0.8355, 0.5024, 0.5648], ["C", 0.0004, 0.8322, 0.5648], ["C", 0.0036, 0.3401, 0.565], ["Si", 0.168, 0.6677, 0.5251], ["Si", 0.3345, 0.0003, 0.5253], ["Si", 0.167, 0.1668, 0.5262], ["Si", 0.3327, 0.5005, 0.5257], ["Si", 0.5001, 0.8332, 0.5255], ["Si", 0.5012, 0.3343, 0.5257], ["Si", 0.666, 0.6663, 0.5252], ["Si", 0.8336, 0.0005, 0.5255], ["Si", 0.6673, 0.1678, 0.5253], ["Si", 0.8332, 0.4999, 0.5252], ["Si", 0.0, 0.8331, 0.525], ["Si", 0.0008, 0.3345, 0.5254], ["C", 0.1667, 0.5, 0.512], ["C", 0.3333, 0.8333, 0.512], ["C", 0.1667, 1.0, 0.512], ["C", 0.3333, 0.3333, 0.512], ["C", 0.5, 0.6667, 0.512], ["C", 0.5, 0.1667, 0.512], ["C", 0.6667, 0.5, 0.512], ["C", 0.8333, 0.8333, 0.512], ["C", 0.6667, 1.0, 0.512], ["C", 0.8333, 0.3333, 0.512], ["C", 0.0, 0.6667, 0.512], ["C", 0.0, 0.1667, 0.512], ["Si", 0.1667, 0.5, 0.472], ["Si", 0.3333, 0.8333, 0.472], ["Si", 0.1667, 1.0, 0.472], ["Si", 0.3333, 0.3333, 0.472], ["Si", 0.5, 0.6667, 0.472], ["Si", 0.5, 0.1667, 0.472], ["Si", 0.6667, 0.5, 0.472], ["Si", 0.8333, 0.8333, 0.472], ["Si", 0.6667, 1.0, 0.472], ["Si", 0.8333, 0.3333, 0.472], ["Si", 0.0, 0.6667, 0.472], ["Si", 0.0, 0.1667, 0.472], ["C", 0.1667, 0.6667, 0.4587], ["C", 0.3333, 0.0, 0.4587], ["C", 0.1667, 0.1667, 0.4587], ["C", 0.3333, 0.5, 0.4587], ["C", 0.5, 0.8333, 0.4587], ["C", 0.5, 0.3333, 0.4587], ["C", 0.6667, 0.6667, 0.4587], ["C", 0.8333, 0.0, 0.4587], ["C", 0.6667, 0.1667, 0.4587], ["C", 0.8333, 0.5, 0.4587], ["C", 0.0, 0.8333, 0.4587], ["C", 0.0, 0.3333, 0.4587], ["Si", 0.1667, 0.6667, 0.4189], ["Si", 0.3333, 0.0, 0.4189], ["Si", 0.1667, 0.1667, 0.4189], ["Si", 0.3333, 0.5, 0.4189], ["Si", 0.5, 0.8333, 0.4189], ["Si", 0.5, 0.3333, 0.4189], ["Si", 0.6667, 0.6667, 0.4189], ["Si", 0.8333, 0.0, 0.4189], ["Si", 0.6667, 0.1667, 0.4189], ["Si", 0.8333, 0.5, 0.4189], ["Si", 0.0, 0.8333, 0.4189], ["Si", 0.0, 0.3333, 0.4189], ["C", 1.0, 0.5, 0.4057], ["C", 0.1667, 0.8333, 0.4057], ["C", 0.0, 0.0, 0.4057], ["C", 0.1667, 0.3333, 0.4057], ["C", 0.3333, 0.6667, 0.4057], ["C", 0.3333, 0.1667, 0.4057], ["C", 0.5, 0.5, 0.4057], ["C", 0.6667, 0.8333, 0.4057], ["C", 0.5, 1.0, 0.4057], ["C", 0.6667, 0.3333, 0.4057], ["C", 0.8333, 0.6667, 0.4057], ["C", 0.8333, 0.1667, 0.4057], ["Si", 1.0, 0.5, 0.3658], ["Si", 0.1667, 0.8333, 0.3658], ["Si", 0.0, 0.0, 0.3658], ["Si", 0.1667, 0.3333, 0.3658], ["Si", 0.3333, 0.6667, 0.3658], ["Si", 0.3333, 0.1667, 0.3658], ["Si", 0.5, 0.5, 0.3658], ["Si", 0.6667, 0.8333, 0.3658], ["Si", 0.5, 1.0, 0.3658], ["Si", 0.6667, 0.3333, 0.3658], ["Si", 0.8333, 0.6667, 0.3658], ["Si", 0.8333, 0.1667, 0.3658], ["C", 0.1667, 0.6667, 0.3525], ["C", 0.3333, 0.0, 0.3525], ["C", 0.1667, 0.1667, 0.3525], ["C", 0.3333, 0.5, 0.3525], ["C", 0.5, 0.8333, 0.3525], ["C", 0.5, 0.3333, 0.3525], ["C", 0.6667, 0.6667, 0.3525], ["C", 0.8333, 0.0, 0.3525], ["C", 0.6667, 0.1667, 0.3525], ["C", 0.8333, 0.5, 0.3525], ["C", 0.0, 0.8333, 0.3525], ["C", 0.0, 0.3333, 0.3525], ["H", 0.1667, 0.6667, 0.3299], ["H", 0.3333, 0.0, 0.3299], ["H", 0.1667, 0.1667, 0.3299], ["H", 0.3333, 0.5, 0.3299], ["H", 0.5, 0.8333, 0.3299], ["H", 0.5, 0.3333, 0.3299], ["H", 0.6667, 0.6667, 0.3299], ["H", 0.8333, 0.0, 0.3299], ["H", 0.6667, 0.1667, 0.3299], ["H", 0.8333, 0.5, 0.3299], ["H", 0.0, 0.8333, 0.3299], ["H", 0.0, 0.3333, 0.3299], ["Si", 0.9925, 0.4984, 0.9987], ["Si", 0.1659, 0.8384, 0.999], ["Si", 0.9976, 0.0063, 0.9983], ["Si", 0.1665, 0.3412, 0.9986], ["Si", 0.3375, 0.6655, 0.9992], ["Si", 0.3341, 0.1723, 0.9998], ["Si", 0.4999, 0.5019, 0.9995], ["Si", 0.6657, 0.8358, 0.0036], ["Si", 0.4923, 0.9981, 0.0001], ["Si", 0.6631, 0.3338, 0.9993], ["Si", 0.8339, 0.6711, 0.9994], ["Si", 0.8257, 0.1666, 0.9999], ["C", 0.166, 0.6673, 0.0112], ["C", 0.3297, 0.0018, 0.0137], ["C", 0.1651, 0.1713, 0.0127], ["C", 0.3345, 0.5017, 0.0139], ["C", 0.4983, 0.8343, 0.0137], ["C", 0.5006, 0.3368, 0.0135], ["C", 0.6672, 0.6689, 0.0134], ["C", 0.8317, 0.0036, 0.0136], ["C", 0.6611, 0.1663, 0.0133], ["C", 0.8302, 0.5022, 0.0129], ["C", 0.9993, 0.8377, 0.0125], ["C", 0.9945, 0.3335, 0.0127], ["Si", 0.1664, 0.6665, 0.0521], ["Si", 0.3323, 0.0003, 0.053], ["Si", 0.1664, 0.1675, 0.0524], ["Si", 0.3333, 0.4998, 0.053], ["Si", 0.4996, 0.8333, 0.0535], ["Si", 0.4999, 0.3338, 0.0529], ["Si", 0.6668, 0.6668, 0.0534], ["Si", 0.8336, 0.001, 0.0534], ["Si", 0.6657, 0.1669, 0.0529], ["Si", 0.8329, 0.5003, 0.0527], ["Si", 0.0004, 0.8344, 0.0525], ["Si", 0.9991, 0.3335, 0.0526], ["C", 0.1667, 0.5, 0.0663], ["C", 0.3333, 0.8333, 0.0663], ["C", 0.1667, 1.0, 0.0663], ["C", 0.3333, 0.3333, 0.0663], ["C", 0.5, 0.6667, 0.0663], ["C", 0.5, 0.1667, 0.0663], ["C", 0.6667, 0.5, 0.0663], ["C", 0.8333, 0.8333, 0.0663], ["C", 0.6667, 1.0, 0.0663], ["C", 0.8333, 0.3333, 0.0663], ["C", 0.0, 0.6667, 0.0663], ["C", 0.0, 0.1667, 0.0663], ["Si", 0.1667, 0.5, 0.1063], ["Si", 0.3333, 0.8333, 0.1063], ["Si", 0.1667, 1.0, 0.1063], ["Si", 0.3333, 0.3333, 0.1063], ["Si", 0.5, 0.6667, 0.1063], ["Si", 0.5, 0.1667, 0.1063], ["Si", 0.6667, 0.5, 0.1063], ["Si", 0.8333, 0.8333, 0.1063], ["Si", 0.6667, 1.0, 0.1063], ["Si", 0.8333, 0.3333, 0.1063], ["Si", 0.0, 0.6667, 0.1063], ["Si", 0.0, 0.1667, 0.1063], ["C", 0.1667, 0.6667, 0.1196], ["C", 0.3333, 0.0, 0.1196], ["C", 0.1667, 0.1667, 0.1196], ["C", 0.3333, 0.5, 0.1196], ["C", 0.5, 0.8333, 0.1196], ["C", 0.5, 0.3333, 0.1196], ["C", 0.6667, 0.6667, 0.1196], ["C", 0.8333, 0.0, 0.1196], ["C", 0.6667, 0.1667, 0.1196], ["C", 0.8333, 0.5, 0.1196], ["C", 0.0, 0.8333, 0.1196], ["C", 0.0, 0.3333, 0.1196], ["Si", 0.1667, 0.6667, 0.1594], ["Si", 0.3333, 0.0, 0.1594], ["Si", 0.1667, 0.1667, 0.1594], ["Si", 0.3333, 0.5, 0.1594], ["Si", 0.5, 0.8333, 0.1594], ["Si", 0.5, 0.3333, 0.1594], ["Si", 0.6667, 0.6667, 0.1594], ["Si", 0.8333, 0.0, 0.1594], ["Si", 0.6667, 0.1667, 0.1594], ["Si", 0.8333, 0.5, 0.1594], ["Si", 0.0, 0.8333, 0.1594], ["Si", 0.0, 0.3333, 0.1594], ["C", 1.0, 0.5, 0.1726], ["C", 0.1667, 0.8333, 0.1726], ["C", 0.0, 0.0, 0.1726], ["C", 0.1667, 0.3333, 0.1726], ["C", 0.3333, 0.6667, 0.1726], ["C", 0.3333, 0.1667, 0.1726], ["C", 0.5, 0.5, 0.1726], ["C", 0.6667, 0.8333, 0.1726], ["C", 0.5, 1.0, 0.1726], ["C", 0.6667, 0.3333, 0.1726], ["C", 0.8333, 0.6667, 0.1726], ["C", 0.8333, 0.1667, 0.1726], ["Si", 1.0, 0.5, 0.2125], ["Si", 0.1667, 0.8333, 0.2125], ["Si", 0.0, 0.0, 0.2125], ["Si", 0.1667, 0.3333, 0.2125], ["Si", 0.3333, 0.6667, 0.2125], ["Si", 0.3333, 0.1667, 0.2125], ["Si", 0.5, 0.5, 0.2125], ["Si", 0.6667, 0.8333, 0.2125], ["Si", 0.5, 1.0, 0.2125], ["Si", 0.6667, 0.3333, 0.2125], ["Si", 0.8333, 0.6667, 0.2125], ["Si", 0.8333, 0.1667, 0.2125], ["C", 0.1667, 0.6667, 0.2258], ["C", 0.3333, 0.0, 0.2258], ["C", 0.1667, 0.1667, 0.2258], ["C", 0.3333, 0.5, 0.2258], ["C", 0.5, 0.8333, 0.2258], ["C", 0.5, 0.3333, 0.2258], ["C", 0.6667, 0.6667, 0.2258], ["C", 0.8333, 0.0, 0.2258], ["C", 0.6667, 0.1667, 0.2258], ["C", 0.8333, 0.5, 0.2258], ["C", 0.0, 0.8333, 0.2258], ["C", 0.0, 0.3333, 0.2258], ["H", 0.1667, 0.6667, 0.2484], ["H", 0.3333, 0.0, 0.2484], ["H", 0.1667, 0.1667, 0.2484], ["H", 0.3333, 0.5, 0.2484], ["H", 0.5, 0.8333, 0.2484], ["H", 0.5, 0.3333, 0.2484], ["H", 0.6667, 0.6667, 0.2484], ["H", 0.8333, 0.0, 0.2484], ["H", 0.6667, 0.1667, 0.2484], ["H", 0.8333, 0.5, 0.2484], ["H", 0.0, 0.8333, 0.2484], ["H", 0.0, 0.3333, 0.2484], ["O", 0.0884, 0.938, 0.7476], ["O", 0.1184, 0.9951, 0.8455], ["Y", 0.6331, 0.5941, 0.7721], ["Y", 0.599, 0.7537, 0.7032], ["O", 0.3887, 0.7132, 0.7231], ["Y", 0.1356, 0.2173, 0.8702], ["O", 0.3412, 0.1766, 0.966], ["O", 0.2114, 0.7733, 0.8609], ["O", 0.2156, 0.371, 0.7924], ["O", 0.8787, 0.3948, 0.8411], ["O", 0.1537, 0.4125, 0.8457], ["Y", 0.4173, 0.3309, 0.7036], ["O", 0.5103, 0.0244, 0.8491], ["O", 0.8426, 0.1879, 0.6126], ["Y", 0.3498, 0.8639, 0.6403], ["O", 0.81, 0.1569, 0.9651], ["O", 0.6695, 0.8277, 0.6131], ["O", 0.6916, 0.3467, 0.6149], ["O", 0.5628, 0.0551, 0.7462], ["O", 0.1765, 0.8061, 0.6738], ["Y", 0.9925, 0.2836, 0.813], ["Y", 0.3499, 0.4672, 0.9346], ["O", 0.7125, 0.3022, 0.905], ["Y", 0.1693, 0.978, 0.7039], ["Y", 0.7506, 0.1726, 0.8696], ["O", 0.8627, 0.5601, 0.6637], ["O", 0.6461, 0.3244, 0.7159], ["O", 0.753, 0.4467, 0.7772], ["Y", 0.3654, 0.4986, 0.826], ["O", 0.1677, 0.1911, 0.7223], ["Y", 0.171, 0.6594, 0.9424], ["O", 0.8306, 0.6748, 0.9648], ["O", 0.4858, 0.5016, 0.6135], ["O", 0.4781, 0.9837, 0.9664], ["O", 0.8198, 0.6634, 0.6122], ["Y", 0.311, 0.4925, 0.6437], ["Y", 0.1798, 0.6385, 0.7011], ["O", 0.016, 0.5376, 0.6117], ["O", 0.2552, 0.2952, 0.6698], ["O", 0.0017, 0.6247, 0.9077], ["Y", 0.7068, 0.0036, 0.6385], ["O", 0.5041, 0.6965, 0.8544], ["Y", 0.7996, 0.5295, 0.8197], ["Y", 0.0556, 0.7481, 0.7674], ["O", 0.7977, 0.9904, 0.7127], ["O", 0.032, 0.9902, 0.6707], ["Y", 0.1707, 0.0334, 0.9391], ["Y", 0.6303, 0.1315, 0.9376], ["Y", 0.0273, 0.8006, 0.8763], ["Y", 0.0773, 0.5108, 0.8762], ["Y", 0.6001, 0.5731, 0.8687], ["O", 0.6781, 0.6119, 0.912], ["Y", 0.9934, 0.7865, 0.6417], ["Y", 0.797, 0.8176, 0.9368], ["Y", 0.4556, 0.8389, 0.7637], ["O", 0.9832, 0.9127, 0.9087], ["Y", 0.177, 0.1506, 0.6334], ["N", 0.1692, 0.3674, 0.9636], ["Y", 0.2186, 0.1977, 0.7692], ["N", 0.983, 0.0088, 0.9626], ["O", 0.4548, 0.3765, 0.7507], ["O", 0.1667, 0.8432, 0.964], ["O", 0.3783, 0.3828, 0.8632], ["O", 0.3582, 0.1651, 0.6132], ["O", 0.9883, 0.9714, 0.6132], ["O", 0.6659, 0.3279, 0.965], ["O", 0.5257, 0.0062, 0.6134], ["O", 0.8329, 0.7019, 0.8521], ["Y", 0.7891, 0.5488, 0.7075], ["O", 0.5294, 0.8947, 0.6715], ["O", 0.0156, 0.6313, 0.7274], ["O", 0.1734, 0.8467, 0.6128], ["O", 0.3698, 0.1394, 0.791], ["O", 0.7536, 0.7035, 0.7315], ["O", 0.6306, 0.9898, 0.903], ["O", 0.9774, 0.5005, 0.9641], ["O", 0.3525, 0.6678, 0.9651], ["O", 0.984, 0.2932, 0.8952], ["Y", 0.4395, 0.828, 0.8764], ["O", 0.394, 0.1087, 0.6949], ["Y", 0.9136, 0.3821, 0.6429], ["Y", 0.6069, 0.1058, 0.7015], ["N", 0.905, 0.1137, 0.8448], ["O", 0.8094, 0.1862, 0.6723], ["O", 0.1093, 0.453, 0.6744], ["O", 0.9812, 0.0837, 0.7869], ["Y", 0.8998, 0.9273, 0.8238], ["Y", 0.0001, 0.215, 0.9373], ["Y", 0.5642, 0.251, 0.7628], ["O", 0.1996, 0.2291, 0.9152], ["O", 0.5879, 0.5155, 0.8185], ["O", 0.2781, 0.6121, 0.9063], ["N", 0.6324, 0.8014, 0.7754], ["Y", 0.0137, 0.1827, 0.6909], ["O", 0.3353, 0.6821, 0.6152], ["Y", 0.6507, 0.4982, 0.6393], ["O", 0.2617, 0.8131, 0.7898], ["Y", 0.7875, 0.4945, 0.9318], ["Y", 0.3143, 0.9771, 0.8255], ["Y", 0.8518, 0.9268, 0.7527], ["N", 0.5709, 0.5488, 0.6816], ["N", 0.1579, 0.3326, 0.6162], ["O", 0.8825, 0.7398, 0.7926], ["O", 0.5106, 0.5114, 0.9657]]}, "structure_after_r2scan": {"lattice_angstrom": [[9.228, 5.328, 0.0], [-9.228, 5.328, 0.0], [0.0, 0.0, 47.388]], "sites_fractional": [["Si", 0.0041, 0.5078, 0.5778], ["Si", 0.1699, 0.8355, 0.5774], ["Si", 0.995, 0.9913, 0.5786], ["Si", 0.163, 0.3314, 0.5803], ["Si", 0.3342, 0.6667, 0.579], ["Si", 0.3425, 0.1673, 0.5788], ["Si", 0.497, 0.4982, 0.5784], ["Si", 0.6663, 0.8283, 0.5784], ["Si", 0.5071, 0.0008, 0.5781], ["Si", 0.6725, 0.333, 0.5792], ["Si", 0.8294, 0.6624, 0.5773], ["Si", 0.8374, 0.1706, 0.5776], ["C", 0.1715, 0.6705, 0.5647], ["C", 0.3385, 0.0002, 0.5652], ["C", 0.1675, 0.1633, 0.567], ["C", 0.3312, 0.4985, 0.5659], ["C", 0.5011, 0.8316, 0.5653], ["C", 0.5047, 0.3349, 0.5656], ["C", 0.6646, 0.6635, 0.5646], ["C", 0.8334, 0.9994, 0.5655], ["C", 0.6693, 0.1671, 0.5649], ["C", 0.8342, 0.4995, 0.5646], ["C", 0.9994, 0.8293, 0.5649], ["C", 0.002, 0.3371, 0.5651], ["Si", 0.1678, 0.6674, 0.5251], ["Si", 0.3344, 1.0, 0.5252], ["Si", 0.1667, 0.1661, 0.5261], ["Si", 0.3325, 0.4997, 0.5257], ["Si", 0.4998, 0.8327, 0.5254], ["Si", 0.5012, 0.3338, 0.5256], ["Si", 0.6659, 0.6658, 0.5251], ["Si", 0.8333, 1.0, 0.5254], ["Si", 0.6669, 0.1669, 0.5252], ["Si", 0.833, 0.4995, 0.5251], ["Si", 0.9998, 0.8324, 0.5251], ["Si", 0.0006, 0.3341, 0.5254], ["C", 0.1667, 0.5, 0.512], ["C", 0.3333, 0.8333, 0.512], ["C", 0.1667, 1.0, 0.512], ["C", 0.3333, 0.3333, 0.512], ["C", 0.5, 0.6667, 0.512], ["C", 0.5, 0.1667, 0.512], ["C", 0.6667, 0.5, 0.512], ["C", 0.8333, 0.8333, 0.512], ["C", 0.6667, 1.0, 0.512], ["C", 0.8333, 0.3333, 0.512], ["C", 0.0, 0.6667, 0.512], ["C", 0.0, 0.1667, 0.512], ["Si", 0.1667, 0.5, 0.472], ["Si", 0.3333, 0.8333, 0.472], ["Si", 0.1667, 1.0, 0.472], ["Si", 0.3333, 0.3333, 0.472], ["Si", 0.5, 0.6667, 0.472], ["Si", 0.5, 0.1667, 0.472], ["Si", 0.6667, 0.5, 0.472], ["Si", 0.8333, 0.8333, 0.472], ["Si", 0.6667, 1.0, 0.472], ["Si", 0.8333, 0.3333, 0.472], ["Si", 0.0, 0.6667, 0.472], ["Si", 0.0, 0.1667, 0.472], ["C", 0.1667, 0.6667, 0.4587], ["C", 0.3333, 0.0, 0.4587], ["C", 0.1667, 0.1667, 0.4587], ["C", 0.3333, 0.5, 0.4587], ["C", 0.5, 0.8333, 0.4587], ["C", 0.5, 0.3333, 0.4587], ["C", 0.6667, 0.6667, 0.4587], ["C", 0.8333, 0.0, 0.4587], ["C", 0.6667, 0.1667, 0.4587], ["C", 0.8333, 0.5, 0.4587], ["C", 0.0, 0.8333, 0.4587], ["C", 0.0, 0.3333, 0.4587], ["Si", 0.1667, 0.6667, 0.4189], ["Si", 0.3333, 0.0, 0.4189], ["Si", 0.1667, 0.1667, 0.4189], ["Si", 0.3333, 0.5, 0.4189], ["Si", 0.5, 0.8333, 0.4189], ["Si", 0.5, 0.3333, 0.4189], ["Si", 0.6667, 0.6667, 0.4189], ["Si", 0.8333, 0.0, 0.4189], ["Si", 0.6667, 0.1667, 0.4189], ["Si", 0.8333, 0.5, 0.4189], ["Si", 0.0, 0.8333, 0.4189], ["Si", 0.0, 0.3333, 0.4189], ["C", 1.0, 0.5, 0.4057], ["C", 0.1667, 0.8333, 0.4057], ["C", 0.0, 0.0, 0.4057], ["C", 0.1667, 0.3333, 0.4057], ["C", 0.3333, 0.6667, 0.4057], ["C", 0.3333, 0.1667, 0.4057], ["C", 0.5, 0.5, 0.4057], ["C", 0.6667, 0.8333, 0.4057], ["C", 0.5, 1.0, 0.4057], ["C", 0.6667, 0.3333, 0.4057], ["C", 0.8333, 0.6667, 0.4057], ["C", 0.8333, 0.1667, 0.4057], ["Si", 1.0, 0.5, 0.3658], ["Si", 0.1667, 0.8333, 0.3658], ["Si", 0.0, 0.0, 0.3658], ["Si", 0.1667, 0.3333, 0.3658], ["Si", 0.3333, 0.6667, 0.3658], ["Si", 0.3333, 0.1667, 0.3658], ["Si", 0.5, 0.5, 0.3658], ["Si", 0.6667, 0.8333, 0.3658], ["Si", 0.5, 1.0, 0.3658], ["Si", 0.6667, 0.3333, 0.3658], ["Si", 0.8333, 0.6667, 0.3658], ["Si", 0.8333, 0.1667, 0.3658], ["C", 0.1667, 0.6667, 0.3525], ["C", 0.3333, 0.0, 0.3525], ["C", 0.1667, 0.1667, 0.3525], ["C", 0.3333, 0.5, 0.3525], ["C", 0.5, 0.8333, 0.3525], ["C", 0.5, 0.3333, 0.3525], ["C", 0.6667, 0.6667, 0.3525], ["C", 0.8333, 0.0, 0.3525], ["C", 0.6667, 0.1667, 0.3525], ["C", 0.8333, 0.5, 0.3525], ["C", 0.0, 0.8333, 0.3525], ["C", 0.0, 0.3333, 0.3525], ["H", 0.1667, 0.6667, 0.3299], ["H", 0.3333, 0.0, 0.3299], ["H", 0.1667, 0.1667, 0.3299], ["H", 0.3333, 0.5, 0.3299], ["H", 0.5, 0.8333, 0.3299], ["H", 0.5, 0.3333, 0.3299], ["H", 0.6667, 0.6667, 0.3299], ["H", 0.8333, 0.0, 0.3299], ["H", 0.6667, 0.1667, 0.3299], ["H", 0.8333, 0.5, 0.3299], ["H", 0.0, 0.8333, 0.3299], ["H", 0.0, 0.3333, 0.3299], ["Si", 0.9912, 0.4955, 0.9994], ["Si", 0.1666, 0.8314, 0.9987], ["Si", 0.998, 0.0005, 0.998], ["Si", 0.1668, 0.3411, 0.9982], ["Si", 0.34, 0.6653, 0.9998], ["Si", 0.3331, 0.1709, 0.9995], ["Si", 0.4999, 0.4996, 0.9995], ["Si", 0.6647, 0.8341, 0.0083], ["Si", 0.4929, 0.9984, 0.0], ["Si", 0.6626, 0.3301, 0.9991], ["Si", 0.8348, 0.6681, 0.9989], ["Si", 0.8269, 0.1654, 0.0002], ["C", 0.1664, 0.6634, 0.0116], ["C", 0.329, 0.9999, 0.0131], ["C", 0.1639, 0.1692, 0.012], ["C", 0.3352, 0.5001, 0.0137], ["C", 0.4985, 0.8348, 0.0142], ["C", 0.5004, 0.3343, 0.0132], ["C", 0.6677, 0.6676, 0.0131], ["C", 0.8328, 0.0014, 0.0133], ["C", 0.6621, 0.1645, 0.0133], ["C", 0.8288, 0.4997, 0.0128], ["C", 0.0002, 0.8339, 0.0121], ["C", 0.9952, 0.3317, 0.0127], ["Si", 0.1662, 0.6655, 0.0523], ["Si", 0.3322, 0.0003, 0.0528], ["Si", 0.1663, 0.1672, 0.0521], ["Si", 0.3329, 0.4989, 0.053], ["Si", 0.4991, 0.8335, 0.0542], ["Si", 0.4996, 0.3331, 0.0528], ["Si", 0.6669, 0.666, 0.0538], ["Si", 0.8342, 0.001, 0.0539], ["Si", 0.6657, 0.1669, 0.053], ["Si", 0.8326, 0.4999, 0.0527], ["Si", 0.001, 0.8337, 0.0524], ["Si", 0.9992, 0.3333, 0.0526], ["C", 0.1667, 0.5, 0.0663], ["C", 0.3333, 0.8333, 0.0663], ["C", 0.1667, 1.0, 0.0663], ["C", 0.3333, 0.3333, 0.0663], ["C", 0.5, 0.6667, 0.0663], ["C", 0.5, 0.1667, 0.0663], ["C", 0.6667, 0.5, 0.0663], ["C", 0.8333, 0.8333, 0.0663], ["C", 0.6667, 1.0, 0.0663], ["C", 0.8333, 0.3333, 0.0663], ["C", 0.0, 0.6667, 0.0663], ["C", 0.0, 0.1667, 0.0663], ["Si", 0.1667, 0.5, 0.1063], ["Si", 0.3333, 0.8333, 0.1063], ["Si", 0.1667, 1.0, 0.1063], ["Si", 0.3333, 0.3333, 0.1063], ["Si", 0.5, 0.6667, 0.1063], ["Si", 0.5, 0.1667, 0.1063], ["Si", 0.6667, 0.5, 0.1063], ["Si", 0.8333, 0.8333, 0.1063], ["Si", 0.6667, 1.0, 0.1063], ["Si", 0.8333, 0.3333, 0.1063], ["Si", 0.0, 0.6667, 0.1063], ["Si", 0.0, 0.1667, 0.1063], ["C", 0.1667, 0.6667, 0.1196], ["C", 0.3333, 0.0, 0.1196], ["C", 0.1667, 0.1667, 0.1196], ["C", 0.3333, 0.5, 0.1196], ["C", 0.5, 0.8333, 0.1196], ["C", 0.5, 0.3333, 0.1196], ["C", 0.6667, 0.6667, 0.1196], ["C", 0.8333, 0.0, 0.1196], ["C", 0.6667, 0.1667, 0.1196], ["C", 0.8333, 0.5, 0.1196], ["C", 0.0, 0.8333, 0.1196], ["C", 0.0, 0.3333, 0.1196], ["Si", 0.1667, 0.6667, 0.1594], ["Si", 0.3333, 0.0, 0.1594], ["Si", 0.1667, 0.1667, 0.1594], ["Si", 0.3333, 0.5, 0.1594], ["Si", 0.5, 0.8333, 0.1594], ["Si", 0.5, 0.3333, 0.1594], ["Si", 0.6667, 0.6667, 0.1594], ["Si", 0.8333, 0.0, 0.1594], ["Si", 0.6667, 0.1667, 0.1594], ["Si", 0.8333, 0.5, 0.1594], ["Si", 0.0, 0.8333, 0.1594], ["Si", 0.0, 0.3333, 0.1594], ["C", 1.0, 0.5, 0.1726], ["C", 0.1667, 0.8333, 0.1726], ["C", 0.0, 0.0, 0.1726], ["C", 0.1667, 0.3333, 0.1726], ["C", 0.3333, 0.6667, 0.1726], ["C", 0.3333, 0.1667, 0.1726], ["C", 0.5, 0.5, 0.1726], ["C", 0.6667, 0.8333, 0.1726], ["C", 0.5, 1.0, 0.1726], ["C", 0.6667, 0.3333, 0.1726], ["C", 0.8333, 0.6667, 0.1726], ["C", 0.8333, 0.1667, 0.1726], ["Si", 1.0, 0.5, 0.2125], ["Si", 0.1667, 0.8333, 0.2125], ["Si", 0.0, 0.0, 0.2125], ["Si", 0.1667, 0.3333, 0.2125], ["Si", 0.3333, 0.6667, 0.2125], ["Si", 0.3333, 0.1667, 0.2125], ["Si", 0.5, 0.5, 0.2125], ["Si", 0.6667, 0.8333, 0.2125], ["Si", 0.5, 1.0, 0.2125], ["Si", 0.6667, 0.3333, 0.2125], ["Si", 0.8333, 0.6667, 0.2125], ["Si", 0.8333, 0.1667, 0.2125], ["C", 0.1667, 0.6667, 0.2258], ["C", 0.3333, 0.0, 0.2258], ["C", 0.1667, 0.1667, 0.2258], ["C", 0.3333, 0.5, 0.2258], ["C", 0.5, 0.8333, 0.2258], ["C", 0.5, 0.3333, 0.2258], ["C", 0.6667, 0.6667, 0.2258], ["C", 0.8333, 0.0, 0.2258], ["C", 0.6667, 0.1667, 0.2258], ["C", 0.8333, 0.5, 0.2258], ["C", 0.0, 0.8333, 0.2258], ["C", 0.0, 0.3333, 0.2258], ["H", 0.1667, 0.6667, 0.2484], ["H", 0.3333, 0.0, 0.2484], ["H", 0.1667, 0.1667, 0.2484], ["H", 0.3333, 0.5, 0.2484], ["H", 0.5, 0.8333, 0.2484], ["H", 0.5, 0.3333, 0.2484], ["H", 0.6667, 0.6667, 0.2484], ["H", 0.8333, 0.0, 0.2484], ["H", 0.6667, 0.1667, 0.2484], ["H", 0.8333, 0.5, 0.2484], ["H", 0.0, 0.8333, 0.2484], ["H", 0.0, 0.3333, 0.2484], ["O", 0.0956, 0.9107, 0.749], ["O", 0.1284, 0.96, 0.8452], ["Y", 0.6358, 0.5623, 0.7725], ["Y", 0.6058, 0.7302, 0.705], ["O", 0.3957, 0.6978, 0.7235], ["Y", 0.1385, 0.1841, 0.8718], ["O", 0.3361, 0.179, 0.9654], ["O", 0.2245, 0.7437, 0.8616], ["O", 0.2202, 0.334, 0.7939], ["O", 0.8869, 0.3609, 0.8397], ["O", 0.1608, 0.3777, 0.847], ["Y", 0.4124, 0.3085, 0.7037], ["O", 0.5194, 0.9899, 0.8505], ["O", 0.8396, 0.1796, 0.6123], ["Y", 0.3484, 0.8493, 0.6395], ["O", 0.8149, 0.1514, 0.9654], ["O", 0.6652, 0.8208, 0.6125], ["O", 0.6884, 0.3376, 0.6139], ["O", 0.569, 0.0294, 0.7457], ["O", 0.1787, 0.7938, 0.6735], ["Y", 0.9992, 0.2478, 0.8144], ["Y", 0.3533, 0.4346, 0.9346], ["O", 0.7177, 0.2862, 0.9046], ["Y", 0.1686, 0.9533, 0.7044], ["Y", 0.7605, 0.1445, 0.8706], ["O", 0.8634, 0.5435, 0.6632], ["O", 0.651, 0.3001, 0.716], ["O", 0.7582, 0.4192, 0.7769], ["Y", 0.3715, 0.4596, 0.8273], ["O", 0.1682, 0.162, 0.7233], ["Y", 0.1765, 0.6301, 0.9435], ["O", 0.8289, 0.6682, 0.9642], ["O", 0.4887, 0.4957, 0.6133], ["O", 0.4795, 0.9834, 0.9662], ["O", 0.8168, 0.6559, 0.6121], ["Y", 0.3128, 0.4835, 0.643], ["Y", 0.192, 0.6321, 0.7004], ["O", 0.0124, 0.5343, 0.6116], ["O", 0.2488, 0.2801, 0.6707], ["O", 0.0116, 0.5973, 0.9075], ["Y", 0.7049, 0.9942, 0.6377], ["O", 0.5111, 0.6589, 0.8559], ["Y", 0.8073, 0.498, 0.8195], ["Y", 0.0575, 0.7165, 0.7676], ["O", 0.8073, 0.9603, 0.7137], ["O", 0.0341, 0.9714, 0.671], ["Y", 0.1728, 0.0123, 0.9403], ["Y", 0.6366, 0.12, 0.9377], ["Y", 0.0389, 0.7713, 0.8771], ["Y", 0.0886, 0.484, 0.8767], ["Y", 0.6088, 0.5347, 0.8691], ["O", 0.6906, 0.5967, 0.9113], ["Y", 0.993, 0.7702, 0.641], ["Y", 0.8031, 0.8065, 0.9337], ["Y", 0.4598, 0.8145, 0.764], ["O", 0.9956, 0.8934, 0.9077], ["Y", 0.1728, 0.1403, 0.6333], ["N", 0.1698, 0.3709, 0.9626], ["Y", 0.2233, 0.1622, 0.7699], ["N", 0.981, 0.9956, 0.9618], ["O", 0.4555, 0.3459, 0.7513], ["O", 0.1673, 0.8248, 0.9636], ["O", 0.3857, 0.3445, 0.8641], ["O", 0.3573, 0.1665, 0.6131], ["O", 0.9837, 0.9661, 0.6132], ["O", 0.6648, 0.3176, 0.9646], ["O", 0.5226, 0.9988, 0.6133], ["O", 0.8448, 0.6678, 0.8523], ["Y", 0.7926, 0.5238, 0.7069], ["O", 0.529, 0.8833, 0.6712], ["O", 0.0224, 0.612, 0.7268], ["O", 0.176, 0.8451, 0.6127], ["O", 0.3772, 0.1041, 0.791], ["O", 0.7613, 0.6751, 0.7326], ["O", 0.6461, 0.9643, 0.9052], ["O", 0.9742, 0.4932, 0.9647], ["O", 0.3663, 0.6765, 0.9661], ["O", 0.9846, 0.2649, 0.8952], ["Y", 0.4522, 0.7959, 0.8778], ["O", 0.3935, 0.0894, 0.6965], ["Y", 0.9296, 0.3731, 0.6421], ["Y", 0.6076, 0.0841, 0.7012], ["N", 0.9113, 0.0785, 0.8464], ["O", 0.8197, 0.1708, 0.6732], ["O", 0.1269, 0.4651, 0.6712], ["O", 0.9854, 0.0499, 0.7883], ["Y", 0.9107, 0.8941, 0.8253], ["Y", 0.0029, 0.2, 0.9382], ["Y", 0.5695, 0.224, 0.7621], ["O", 0.2002, 0.2071, 0.9163], ["O", 0.5946, 0.4815, 0.8192], ["O", 0.2857, 0.581, 0.9068], ["N", 0.6308, 0.767, 0.7735], ["Y", 0.0074, 0.1463, 0.6922], ["O", 0.3332, 0.6711, 0.6146], ["Y", 0.6514, 0.4841, 0.6387], ["O", 0.2627, 0.7793, 0.7902], ["Y", 0.798, 0.4824, 0.9328], ["Y", 0.3228, 0.9431, 0.8263], ["Y", 0.8565, 0.8938, 0.7541], ["N", 0.5748, 0.5288, 0.683], ["N", 0.152, 0.3247, 0.6165], ["O", 0.8843, 0.7103, 0.7927], ["O", 0.5154, 0.5112, 0.9657]]}, "definitions": "The barrier for holes is the channel's valence edge less the insulator's, and that for electrons is the insulator's conduction edge less the channel's. By our own rule, the glass's valence edge passes over one filled level for every 20 anions, which in oxides usually puts it 0.2 to 0.7 eV under the highest, and with nitrogen can put it further. Its conduction edge passes over up to as many empty levels that are spread over fewer than ten atoms.", "run_times": ["r²SCAN and HSE06 on the channel's crystal (8 atoms): 8 s on 16 vCPUs (Intel Xeon).", "melt, quench and vibrations of the glass with PET-MAD, 6 runs (102 atoms): 1,821 to 2,378 s each on 4 vCPUs (AMD EPYC).", "r²SCAN relaxation of the glass in the DFT code, 6 runs (102 atoms): 200 to 579 s each on 16 vCPUs (AMD EPYC, Intel Xeon).", "levels of the glass in the DFT code, once with HSE06 and twice with dielectric-dependent PBE0, 6 runs (102 atoms): 327 to 630 s each on 16 vCPUs (AMD EPYC, Intel Xeon).", "melt and quench of the insulator on the channel with PET-MAD, 10 runs (272 atoms): 555 to 1,531 s each on 16 vCPUs (AMD EPYC, Intel Xeon).", "r²SCAN relaxation of the stack in the DFT code, 10 runs (368 atoms): 275 to 807 s each on 16 vCPUs (AMD EPYC, Intel Xeon)."]}